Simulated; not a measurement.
{"formula": "Mg8IrZn2", "space_group": "Imm2", "property": "plasma frequency and Fermi velocity", "method": {"name": "r²SCAN", "program": "The DFT code and BoltzTraP2 26.3.1", "known_error": "In our tests on 28 metals, its plasma frequencies missed the measured ones by 13% in the median and were mostly too high, most of all in the magnets Fe and FeSn, at 1.7 and 2.6 times the measured."}, "notes": ["BoltzTraP2 interpolated the bands from 1173 irreducible k-points. The sums over the Fermi surface are at 300 K, without spin–orbit coupling. The plasma frequency is Drude's, unscreened. All electrons are taken to have one mean free path λ, which isn't calculated. Correlations that make electrons heavier are left out."], "values": {"plasma_frequency_eV": 5.38, "rms_fermi_velocity_1e5_m_per_s": 7.89, "resistivity_times_mean_free_path_1e-16_ohm_m2": 14.2, "lowest_plasma_frequency_eV": 4.55, "highest_plasma_frequency_eV": 5.86, "resistivity_times_mean_free_path_along_best_axis_1e-16_ohm_m2": 11.8, "resistivity_times_mean_free_path_along_worst_axis_1e-16_ohm_m2": 19.9}, "structure": {"cell": {"a": 4.514, "b": 14.175, "c": 6.639}, "sites": [["Mg", "2a", 0, 0, 0], ["Mg", "2b", 0, 0.5, 0.1707], ["Mg", "4d", 0, 0.1544, 0.6345], ["Mg", "4d", 0, 0.1992, 0.1305], ["Mg", "4d", 0, 0.3982, 0.8074], ["Ir", "2a", 0, 0, 0.4016], ["Zn", "4d", 0, 0.3412, 0.4092]], "relaxed_in": "r²SCAN", "starting_structure": "a calculated one from the Alexandria database"}, "ground_state": {"method": "r²SCAN", "program": "dft", "energy_above_hull_meV_per_atom": 54, "magnetic_order": "none"}, "notes_on_the_results": {"notes": ["The plasma frequency is 5.86 eV along a, 5.64 along c and 4.55 along b, with a root mean square of 5.38. On their own k-mesh, these sums have 0.34 states per eV and atom at the Fermi level.", "The resistivity times λ is 11.8 × 10⁻¹⁶ Ω m² along a, 13.1 along c and 19.9 along b, with a harmonic mean of 14.2."]}, "run_times": {"this_property": ["r²SCAN single point with band energies, 7 runs (11 atoms, 240 k-points): from 13 s (bands at 66 k-points) to 45 s (bands at 1,173 k-points) on 16 vCPUs (AMD EPYC), summing to 2.8 min.", "BoltzTraP2, band interpolation and Boltzmann transport, 4 runs (11 atoms): from 8 s (6 bands, 66 irreducible k-points) to 21 s (8 bands, 1,173 irreducible k-points) on 4 vCPUs, summing to 53 s.", "Together these used 49 vCPU-minutes."]}}